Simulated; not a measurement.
{"formula": "La5Sn2P2", "space_group": "Cmce", "property": "Mössbauer parameters", "of": {"nucleus": "119Sn"}, "method": {"name": "r²SCAN+rVV10", "program": "dft", "known_error": "In our tests its isomer shifts missed 27 measured ones by 0.12 mm/s on average, and its splittings were typically a quarter off, and too large for tin(II)."}, "notes": ["The parameters are for atoms at rest. Velocities are for the γ ray of 23.87 keV. The splitting has the sign of eQVzz, for the excited level's tabulated quadrupole moment Q of −132 mb (Stone, IAEA, INDC(NDS)-0833, 2021).", "The isomer shift is against CaSnO₃ or SnO₂, from the density at the nucleus by a straight line that is fitted to the measured shifts of 27 sites. How well it ranks similar crystals hasn't been tested.", "Spin–orbit coupling is left out, which can move the gradients at and beside Sn. In our tests it moved some heavy elements' by next to nothing, and Bi's in Bi₂Se₃ by over half."], "structure": {"cell": {"a": 15.366, "b": 8.185, "c": 8.363}, "sites": [["La", "4a", 0, 0, 0], ["La", "16g", 0.1498, 0.1756, 0.3372], ["Sn", "8f", 0, 0.125, 0.627], ["P", "8d", 0.1976, 0, 0]], "relaxed_in": "r²SCAN+rVV10", "starting_structure": "a guess, made by putting other elements into a known structure and scaling its cell"}, "values": {"sites": {"Sn": {"isomer_shift_mm_per_s": 1.9, "quadrupole_splitting_mm_per_s": -1.25, "Vzz_1e21_V_per_m2": 14.8, "asymmetry": 0.32, "Vzz_axis": "towards a neighbouring Sn"}}}, "ground_state": {"method": "r²SCAN+rVV10", "program": "dft", "energy_above_hull_meV_per_atom": 75, "magnetic_order": "none"}, "notes_on_the_results": {"notes": ["By Löwdin's projections, Sn's valence shell holds 1.34 s and 3.02 p electrons, of which the p orbital along the axis of Vzz holds 0.87 electrons, and the two across it 1.08 each on average. These counts move charge from anions to cations, so they compare only between sites with like neighbours, and to about 0.03 electron. In our tests such counts followed large changes of a gradient, but not always those of about 10%. In a few test crystals an s electron was worth about +3.6 mm/s of shift, and a p electron −0.4."]}, "run_times": {"this_property": ["r²SCAN+rVV10 single point with electric field gradients, 2 runs (18 atoms): 10 s (180 k-points) and 31 s (448 k-points) on 16 vCPUs.", "r²SCAN+rVV10 single point (18 atoms, 180 k-points): 45 s on 16 vCPUs (Intel Xeon).", "Together these used 23 vCPU-minutes."]}}